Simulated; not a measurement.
{"material": "amorphous Si₈₉Ge₁₁ oxide", "family": "silicate glasses and oxynitrides", "design": {"base": "Si", "second": "Ge", "second_percent": 11, "third": null, "third_percent": 0, "fourth": null, "fourth_percent": 0, "nitrogen": 0}, "nominal_atomic_percent": {"Ge": 3.67, "O": 66.67, "Si": 29.67}, "method": "One cell of this glass, which learned potentials quenched from the melt and DFT then relaxed. One cell's values scatter about the glass's. Springs kept the hot anions from pairing. So fast a quench leaves more disorder than a real glass has, and the composition may really crystallise or unmix. VASP then calculated the cells in r²SCAN+rVV10 at one k-point, without spin. A cell counts as relaxed if no force is over 0.15 eV/Å. A learned potential proposes how the ions follow a strain or a field, and directions in which it slides are pinned. That can leave one cell's modulus a fifth too high. The moduli are Voigt's averages, an upper bound. Neighbours are counted within 1.32 times the cation's usual distance to its three nearest anions, and their means are over the cations. The mean bond length averages each kind of bond's median. The formation energy is from the elements' crystals and molecules, whose runs had their own cutoff and k-meshes, with no correction. The electrons' responses are plain r²SCAN's. The spectrum is of independent electrons on a finer mesh, with the empty bands raised by HSE06's shift. Tauc's line is fitted where α is 30,000 to 100,000 per cm, and no gap is given where it ends well below the cells' lowest transitions. The index is at 633 nm, from ε∞ in a finite field, with that spectrum's dispersion.", "check_against_measurements": {"summary": "Against measurements on dense films and bulk glasses of oxides and oxynitrides, this method's mean error, and its root-mean-square error in a change, were: density 1% low and 5% (45 cases); Young's modulus 18% low and 21% (29 cases); index 1% high and 3% (34 cases); dielectric constant κ 3% low and 37% (76 cases); Tauc gap 13% low and 23% (31 cases, and 1 with no value). Over amorphous materials of all sorts, they were 1% high and 2% for 50 bond lengths, and 1% high and 13% for 53 coordination numbers. No formation energy or thermal conductivity was compared.", "properties": {"density": {"bar": "met", "least_change_taken_as_resolved": "12%"}, "Young's modulus": {"bar": "missed, with an error in a change of 21% (23% among films), against a bar of 11% and 64% for predicting no change", "least_change_taken_as_resolved": "26%"}, "refractive index": {"bar": "missed, with an error in a change of 4.1% among films, against a bar of 3.5% and 19% for predicting no change", "least_change_taken_as_resolved": "7%"}, "dielectric constant κ": {"bar": "missed, with an error in a change of 37% (45% among films), against a bar of 15% and 90% for predicting no change", "least_change_taken_as_resolved": "57%"}, "Tauc gap": {"bar": "missed, with an error in a change of 23%, against a bar of 9% and 39% for predicting no change", "least_change_taken_as_resolved": "26%"}, "mean bond length": {"bar": "missed, with an error in a change of 2.7% among films, against a bar of 2% and 22% for predicting no change", "least_change_taken_as_resolved": "4%"}, "mean coordination number": {"bar": "missed, with an error in a change of 13% (15% among films), against a bar of 10% and 69% for predicting no change", "least_change_taken_as_resolved": "17%"}}}, "atoms_in_the_cell": {"Ge": 4, "O": 66, "Si": 29}, "density_g_per_cm3": 2.265, "youngs_modulus_gpa": 59.829, "mean_coordination": 4.0, "mean_bond_length_angstrom": 1.634, "formation_energy_ev_per_atom": -2.79, "bulk_modulus_gpa": 35.52, "shear_modulus_gpa": 24.535, "failures": [], "structure_from_the_learned_potential": {"cubic_cell_side_angstrom": 11.663, "positions_angstrom": {"Ge": [[10.694, 10.604, 10.388], [3.52, 6.555, 0.28], [8.918, 9.293, 3.512], [1.168, 5.747, 9.841]], "O": [[5.328, 1.225, 8.074], [0.302, 4.602, 1.881], [9.927, 11.441, 9.074], [5.806, 8.176, 8.725], [6.657, 5.469, 2.526], [4.496, 3.876, 11.453], [0.269, 0.044, 4.073], [10.278, 2.587, 11.214], [8.786, 4.532, 10.248], [10.255, 2.075, 4.28], [9.667, 1.161, 6.846], [3.954, 2.894, 4.275], [9.501, 5.849, 2.416], [2.785, 10.838, 3.725], [10.724, 1.147, 1.846], [7.588, 6.355, 4.437], [4.526, 6.939, 10.586], [0.169, 6.94, 2.997], [10.442, 10.369, 6.696], [11.373, 4.857, 10.162], [5.377, 7.717, 3.574], [0.75, 9.192, 4.152], [0.924, 2.383, 3.196], [10.501, 9.053, 10.819], [3.227, 8.046, 1.114], [5.058, 5.307, 4.695], [6.186, 9.93, 4.74], [0.397, 0.598, 7.667], [0.977, 2.414, 0.56], [2.052, 9.264, 10.773], [6.84, 4.788, 0.252], [3.363, 4.303, 6.427], [2.851, 3.501, 2.002], [2.903, 10.704, 1.091], [5.164, 10.115, 7.055], [9.478, 3.7, 6.208], [1.031, 9.964, 8.516], [5.422, 3.25, 2.103], [8.982, 10.842, 4.405], [4.859, 10.638, 9.526], [9.189, 8.521, 5.116], [4.316, 1.434, 10.358], [6.432, 0.599, 5.92], [10.913, 4.71, 4.265], [7.82, 10.207, 6.774], [2.913, 0.217, 8.303], [10.247, 8.999, 2.471], [4.37, 6.024, 8.124], [4.473, 5.731, 1.46], [4.056, 3.534, 8.874], [10.089, 3.021, 8.639], [1.056, 7.38, 9.209], [8.469, 3.894, 3.773], [1.824, 10.743, 6.083], [1.911, 4.928, 8.502], [7.438, 9.049, 2.627], [3.29, 8.772, 8.471], [5.016, 10.186, 2.469], [5.69, 3.148, 6.174], [7.625, 2.419, 7.618], [11.553, 0.207, 11.214], [6.645, 5.771, 9.452], [4.017, 1.048, 2.375], [2.044, 5.791, 11.365], [0.896, 9.072, 1.511], [6.444, 3.155, 9.943]], "Si": [[11.068, 5.535, 2.87], [0.106, 8.545, 2.804], [4.792, 9.405, 8.459], [3.424, 4.712, 7.987], [11.347, 1.355, 3.35], [7.196, 4.543, 10.363], [6.032, 6.275, 3.864], [1.62, 11.211, 7.614], [6.272, 1.857, 6.939], [1.399, 10.633, 4.523], [3.7, 11.136, 2.429], [6.387, 10.655, 6.144], [4.831, 2.972, 10.172], [1.862, 8.775, 9.257], [10.535, 0.058, 7.596], [4.526, 3.922, 5.372], [5.35, 6.699, 9.225], [11.263, 1.58, 0.357], [9.808, 3.573, 4.646], [1.271, 3.289, 1.896], [4.048, 2.63, 2.685], [9.198, 2.613, 7.362], [8.168, 5.38, 3.224], [5.968, 9.221, 3.33], [4.332, 0.447, 9.07], [10.182, 3.757, 10.077], [5.451, 4.483, 1.039], [2.263, 9.275, 0.697], [9.131, 9.998, 5.837]]}}, "structure_relaxed_by_dft": {"cubic_cell_side_angstrom": 11.657, "positions_angstrom": {"Ge": [[10.859, 10.552, 10.302], [3.505, 6.55, 0.3], [8.908, 9.295, 3.477], [1.145, 5.753, 9.854]], "O": [[5.319, 1.23, 8.089], [0.284, 4.598, 1.862], [9.963, 11.39, 9.058], [5.768, 8.175, 8.733], [6.623, 5.453, 2.527], [4.496, 3.916, 11.467], [0.287, 0.055, 4.105], [10.314, 2.557, 11.195], [8.769, 4.476, 10.23], [10.235, 2.058, 4.215], [9.622, 1.131, 6.839], [3.948, 2.899, 4.283], [9.472, 5.839, 2.404], [2.79, 10.831, 3.754], [10.796, 1.085, 1.801], [7.565, 6.362, 4.426], [4.484, 6.935, 10.58], [0.146, 6.933, 3.003], [10.455, 10.351, 6.66], [11.342, 4.861, 10.16], [5.359, 7.727, 3.58], [0.739, 9.186, 4.148], [0.931, 2.382, 3.17], [10.699, 9.006, 10.789], [3.245, 8.05, 1.141], [5.042, 5.309, 4.71], [6.178, 9.942, 4.73], [0.385, 0.615, 7.625], [1.024, 2.423, 0.538], [2.111, 9.247, 10.777], [6.853, 4.786, 0.264], [3.334, 4.293, 6.436], [2.854, 3.543, 2.017], [2.873, 10.713, 1.112], [5.172, 10.124, 7.053], [9.476, 3.658, 6.187], [0.998, 10.023, 8.604], [5.423, 3.246, 2.108], [8.986, 10.84, 4.379], [4.838, 10.64, 9.53], [9.188, 8.505, 5.074], [4.285, 1.45, 10.378], [6.442, 0.614, 5.933], [10.887, 4.692, 4.243], [7.829, 10.194, 6.746], [2.901, 0.241, 8.306], [10.241, 9.005, 2.444], [4.34, 6.032, 8.116], [4.471, 5.745, 1.488], [4.047, 3.545, 8.886], [10.102, 2.997, 8.623], [1.067, 7.383, 9.198], [8.435, 3.89, 3.776], [1.813, 10.688, 6.117], [1.893, 4.919, 8.528], [7.418, 9.045, 2.611], [3.251, 8.821, 8.425], [5.004, 10.202, 2.466], [5.673, 3.158, 6.196], [7.617, 2.434, 7.637], [0.012, 0.213, 11.125], [6.61, 5.752, 9.458], [3.984, 1.065, 2.382], [2.012, 5.803, 11.388], [0.9, 9.048, 1.507], [6.423, 3.137, 9.964]], "Si": [[11.044, 5.528, 2.854], [0.101, 8.537, 2.797], [4.772, 9.414, 8.451], [3.399, 4.713, 7.995], [11.361, 1.336, 3.323], [7.182, 4.528, 10.362], [6.003, 6.28, 3.869], [1.609, 11.224, 7.627], [6.265, 1.868, 6.958], [1.399, 10.615, 4.547], [3.681, 11.144, 2.442], [6.392, 10.659, 6.138], [4.808, 2.988, 10.194], [1.855, 8.783, 9.267], [10.524, 0.042, 7.57], [4.507, 3.923, 5.388], [5.323, 6.692, 9.227], [11.329, 1.55, 0.314], [9.788, 3.546, 4.62], [1.279, 3.303, 1.878], [4.04, 2.646, 2.69], [9.19, 2.595, 7.359], [8.142, 5.374, 3.221], [5.953, 9.23, 3.322], [4.317, 0.463, 9.089], [10.181, 3.73, 10.067], [5.47, 4.508, 1.073], [2.272, 9.268, 0.712], [9.139, 9.98, 5.805]]}}, "run_times": ["melt and quench on the learned potential PET-MAD-S 1.6 (with VASP's single points, to correct its pressure), 6 runs (99 to 102 atoms): 4,852 to 7,692 s each on 4 vCPUs (AMD EPYC).", "r²SCAN+rVV10 relaxation in VASP, 6 runs (99 to 102 atoms): 429 to 1,337 s each on 16 vCPUs (AMD EPYC, Intel Xeon).", "r²SCAN response to a field in VASP, 4 runs (99 to 102 atoms): 747 to 2,047 s each on 16 vCPUs (AMD EPYC, Intel Xeon).", "r²SCAN+rVV10 force constants in VASP, 4 runs (99 to 102 atoms): 870 to 1,333 s each on 16 vCPUs (AMD EPYC, Intel Xeon).", "r²SCAN+rVV10 elastic constants in VASP, 6 runs (99 to 102 atoms): 1,480 to 2,246 s each on 16 vCPUs (AMD EPYC, Intel Xeon).", "HSE06 levels in VASP, 4 runs (99 to 102 atoms): 151 to 197 s each on 16 vCPUs (AMD EPYC, Intel Xeon).", "r²SCAN optical spectrum in VASP, 4 runs (99 to 102 atoms): 364 to 738 s each on 16 vCPUs (AMD EPYC, Intel Xeon).", "r²SCAN response to a field in VASP (again, by damped steps, as the Born charges had missed their sum rule), 2 runs (99 to 102 atoms): 1,596 to 3,075 s each on 16 vCPUs (AMD EPYC)."]}